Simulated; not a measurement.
{"formula": "Sc11Cu4Al9", "space_group": "Cmmm", "property": "optical response and colour of a metal", "method": {"name": "r²SCAN", "program": "dft", "known_error": "In our tests on 21 metals, its reflectance near 633 nm missed the measured one by 4 percentage points in the median, but by 19 to 28 in copper, TiN and AuAl₂, and in an earlier test by 38 in VN."}, "notes": ["The spectrum is that of independent particles, without local fields or spin–orbit coupling. The free electrons' damping isn't calculated, but taken as 0.1 eV. The transitions between bands are smeared by 0.1 eV, and their lifetimes, which would smooth peaks and dips, are left out.", "A reflectance is a flat surface's at normal incidence, and the colour is that of its mirror reflection in daylight. They and ε are means over polarisations. The film is free-standing and has that mean ε, and the sunlight is AM1.5G. The sphere is far smaller than the wavelength, and a value for a range is a mean over photon energy.", "The lowest plasmon is taken as the first energy at which ε₁ rises through zero with an ε₂ under 2, or under 5 if that zero is sharp. The strongest peak of energy loss can lie far higher. Over 8 eV ε₁ often grazes zero, so the plasmon can be many eV wide, and another zero could have counted. Its energy hasn't been tested against measurement."], "values": {"unscreened_plasma_energy_of_free_electrons_eV": 2.75, "least_unscreened_plasma_energy_over_polarisations_eV": 1.77, "polarisation_of_plasmon_and_onset": "along c", "lowest_plasmon_eV": 14.16, "interband_onset_eV": null, "reflectance_percent": {"450 nm": 55, "550 nm": 56, "633 nm": 56, "650 nm": 56}, "permittivity_at_633_nm": {"ε1": -0.13, "ε2": 22}, "interband_ε2": {"0.5 eV": 56, "0.75 eV": 41, "1 eV": 31, "1.25 eV": 26, "1.5 eV": 27, "2 eV": 22, "3 eV": 11, "5 eV": 7.8}, "plasmonic_quality_−ε1/ε2_at_633_nm": 0.01, "colour_CIELAB": {"L*": 80, "a*": 0, "b*": 1, "C*": 1}, "sunlight_absorbed_by_an_opaque_piece_percent": 43, "daylight_through_a_10_nm_film_percent": 22, "width_of_hyperbolic_range_eV": 0.0, "absorption_of_a_small_sphere_in_water_um2_per_um3": {"400 to 700 nm": 16, "700 to 1350 nm": 5.2}, "mean_interband_ε2_from_800_to_2500_nm": 35}, "structure": {"cell": {"a": 13.31, "b": 20.036, "c": 3.295}, "sites": [["Sc", "2a", 0, 0, 0], ["Sc", "4g", 0.3048, 0, 0], ["Sc", "4i", 0, 0.1608, 0], ["Sc", "4i", 0, 0.3701, 0], ["Sc", "8p", 0.2371, 0.1744, 0], ["Cu", "8q", 0.153, 0.3989, 0.5], ["Al", "2c", 0.5, 0, 0.5], ["Al", "8q", 0.1038, 0.2649, 0.5], ["Al", "8q", 0.1463, 0.0709, 0.5]], "relaxed_in": "r²SCAN", "starting_structure": "a calculated one from the Alexandria database"}, "ground_state": {"method": "r²SCAN", "program": "dft", "energy_above_hull_meV_per_atom": 2, "magnetic_order": "none"}, "notes_on_the_results": {"notes": ["The free electrons' plasma energy is 2.75 eV (2.1 along a, 1.8 along b and 3.9 along c). The plasmon is given for light polarised along c, where the crystal conducts best. That polarisation's ε₁ first rises through zero at 1.14 eV, but with an ε₂ of 19 that is too damped to count as a plasmon. The lowest zero that is sharp, or has little loss, is the plasmon at 14.16 eV.", "Up to 8 eV, the mean ε₂ of the transitions between bands has a local peak of 9.9 at 5.7 eV. For light polarised along c, the ε₂ of the transitions between bands is already over 1 at 0.3 eV, the lowest energy that is looked at, so no onset is given. A clear window, in which it stays under 1 just above the plasmon, is looked for only where the plasmon lies under 5 eV.", "At 633 nm, by axis, ε is −1.9 + 22i along a, −1.6 + 21i along b and 3.1 + 24i along c. Depending on the polarisation, it reflects 57% along a, 56% along b and 55% along c, a contrast of 2 points.", "The absorption of a small sphere of it in water has no strong, clear peak between 0.5 and 5 eV, but rises to 55 μm² per μm³ by 5 eV. The sphere's plasmon needs ε₁ near −3.5 and a small ε₂.", "From 0.3 eV, the lowest energy that is looked at, to 1.14 eV, ε₁ is negative for one polarisation and positive for another, and that is the widest of several such stretches. But to count as hyperbolic it has to be larger in size than ε₂ in both, and no such range is 0.05 eV wide. Within that stretch it comes nearest at 0.52 eV, where ε is 4.8 + 68i along a, 22 + 61i along b and −42 + 53i along c."]}, "run_times": {"this_property": ["r²SCAN single point with independent-particle optics (24 atoms, 168 k-points, 84-point k-mesh for the optics, 299 bands, k·p interpolation between the k-points): 1.9 min on 16 vCPUs (AMD EPYC)."]}}